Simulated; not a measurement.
{"formula": "NdAsO4", "space_group": "I4_1/a", "property": "Seebeck coefficient against doping and temperature", "of": {"carriers": "holes"}, "method": {"name": "Boltzmann equation at a constant relaxation time, on HSE06's bands without spin–orbit coupling, as our own script fitted them to its levels and r²SCAN's", "program": "Our DFT code and BoltzTraP2 26.3.1", "known_error": "In our only tests with gaps over 1 eV in r²SCAN, on three oxides and TiCoSb, whose gaps reach 2.2 eV, it fell short of all 14 measured coefficients, typically by a third. Those tests were with spin–orbit coupling."}, "notes": ["BoltzTraP2 interpolated the bands from 254 k-points that symmetry leaves distinct, and misses further points near the edges by about 1 meV.", "Each mass is that of one parabolic band with as many holes and the same conductivity or Seebeck coefficient.", "The values without an axis are for grains of all orientations side by side.", "While one sign of carrier conducts, the coefficient depends on how the relaxation time changes with energy, and not on its length. The second set of values has scattering in proportion to the density of states, which in doped crystals missed measurements by more, nearly always falling short, and sometimes had the wrong sign.", "Doping only moves the Fermi level in the static crystal's bands, which is crude at 10²¹ per cm³. Phonon drag and polarons are left out, and whether the crystal can be so doped or so heated isn't calculated.", "The remaining notes are on the crystal's structure and ground state.", "Nd is calculated as trivalent, with its 4f electrons held in the core, so their moment and levels are left out. Its PAW file is pslibrary's, regenerated with an added f projector that was set by agreement with VASP.", "The gap in r²SCAN is usually too narrow, but the 4f levels that are left out, above all Pr's and Tb's, can really lie inside a wide gap, and make the real one narrower still."], "caution": "Some of these results are doubtful; see the notes after them.", "values": {"net_doping_per_cm3": [1e+18, 1e+19, 1e+20, 1e+21], "seebeck_coefficient_microvolt_per_K": {"300 K": [759, 561, 364, 179], "600 K": [844, 646, 448, 253], "900 K": [888, 690, 492, 295]}, "seebeck_coefficient_with_scattering_by_density_of_states_microvolt_per_K": {"300 K": [700, 502, 306, 123], "600 K": [794, 596, 398, 207], "900 K": [859, 661, 463, 270]}, "seebeck_coefficient_by_axis_microvolt_per_K": {"a": {"300 K": [759, 560, 364, 178], "600 K": [839, 641, 443, 247], "900 K": [877, 679, 481, 283]}, "c": {"300 K": [760, 561, 364, 180], "600 K": [859, 661, 463, 270], "900 K": [917, 719, 521, 325]}}, "conductivity_over_relaxation_time_1e18_per_ohm_m_s": {"300 K": [0.0065, 0.065, 0.65, 6.2], "600 K": [0.0051, 0.051, 0.5, 4.8], "900 K": [0.0041, 0.041, 0.41, 4.0]}, "conductivity_over_relaxation_time_by_axis_1e18_per_ohm_m_s": {"a": {"300 K": [0.0075, 0.075, 0.74, 7.0], "600 K": [0.0057, 0.057, 0.56, 5.4], "900 K": [0.0044, 0.044, 0.44, 4.3]}, "c": {"300 K": [0.0047, 0.047, 0.47, 4.4], "600 K": [0.0038, 0.038, 0.38, 3.7], "900 K": [0.0035, 0.035, 0.34, 3.4]}}, "fermi_level_below_the_valence_band_top_eV": {"300 K": [-0.17, -0.11, -0.05, 0.03], "600 K": [-0.39, -0.27, -0.15, -0.03], "900 K": [-0.64, -0.46, -0.28, -0.1]}, "conductivity_mass_in_electron_masses": {"300 K": [4.3, 4.3, 4.3, 4.6], "600 K": [5.6, 5.6, 5.6, 5.8], "900 K": [6.9, 6.9, 6.9, 7.1]}, "seebeck_mass_in_electron_masses": {"300 K": [7.8, 7.8, 7.8, 8.0], "600 K": [7.6, 7.6, 7.6, 7.5], "900 K": [7.1, 7.1, 7.1, 7.0]}, "highest_power_factor_over_relaxation_time_1e10_W_per_m_K2_s": {"300 K": 20, "600 K": 31, "900 K": 35}, "doping_at_that_power_factor_per_cm3": {"300 K": 1e+21, "600 K": 1e+21, "900 K": 1e+21}, "seebeck_coefficient_at_that_power_factor_microvolt_per_K": {"300 K": 179, "600 K": 253, "900 K": 295}, "gap_of_these_bands_eV": 6.2}, "structure": {"origin_choice": 2, "cell": {"a": 5.121, "c": 11.634}, "sites": [["Nd", "4a", 0, 0.25, 0.125], ["As", "4b", 0, 0.25, 0.625], ["O", "16f", 0.1351, 0.004, 0.7024]], "relaxed_in": "r²SCAN", "starting_structure": "a calculated one from the Materials Project"}, "ground_state": {"method": "r²SCAN", "program": "our DFT code", "energy_above_hull_meV_per_atom": 0, "magnetic_order_without_4f_moments": "none"}, "repeats": [{"of": "Boltzmann transport at a constant relaxation time", "report": ["The f projector that our DFT code uses for Nd was set by agreement with VASP, so the two codes aren't wholly independent here. The interpolation, the sums and what is assumed of the scattering are the same for both codes.", "The bands then have a gap of 6.21 eV.", "At the same dopings, the Seebeck coefficients in μV/K are 758, 560, 363 and 178 at 300 K; 844, 646, 448 and 253 at 600 K; 889, 691, 493 and 296 at 900 K.", "The doped conductivities over the relaxation time, in 10¹⁸/(Ω m s), are 0.0066, 0.066, 0.65 and 6.2 at 300 K; 0.0051, 0.051, 0.5 and 4.8 at 600 K; 0.0041, 0.041, 0.41 and 4.0 at 900 K."], "run_times": {"this_calculation": ["Our DFT code, HSE06 single point with band energies, 10 runs (12 atoms, 16 k-points): from 28 s (bands at 5 k-points) to 43 s (bands at 6 k-points) on 16 vCPUs (AMD EPYC), summing to 5.8 min.", "BoltzTraP2, band interpolation and Boltzmann transport (12 atoms, 12 bands, 254 irreducible k-points): 9 s on 4 vCPUs (AMD EPYC).", "BoltzTraP2, band interpolation and search for valleys (12 atoms, 12 bands, 254 irreducible k-points): 4 s on 4 vCPUs (AMD EPYC)."]}}], "notes_on_the_results": {"notes": ["The bands are r²SCAN's, corrected by a fit to HSE06's own levels at 56 k-points. Near the edges the fit misses a point that is left out of it by about 2 meV, on average.", "The bands have a gap of 6.20 eV, against a gap of 5.01 eV in r²SCAN. The 4f electrons of Nd are held in the core. That leaves out their moments, which would scatter the carriers, and their levels, which may lie in the gap and trap them.", "Within 0.3 eV of their top, the valence bands have maxima at Γ (one valley, shared by 2 bands), at a point near k = (0.24, 0.17, 1) (4 valleys, 0.26 eV lower) and at a point near k = (0.18, 0.17, 0.99) (4 valleys, 0.28 eV lower). Here k is in the reciprocal axes of the conventional cell. Valleys with a barrier of under 15 meV between them count as one.", "These bands leave out spin–orbit coupling, which our DFT code can't give with the PAW files that we made to hold 4f in the core. It would change the coefficient wherever it splits or moves a band's edge, and may well split the holes', which several bands share. In VASP's r²SCAN, the bands have a gap of 4.91 eV with it, and a gap of 4.92 eV without.", "The highest power factor is sought among the dopings of 10¹⁷ to 10²¹ per cm³ that give the coefficient the carriers' own sign, and leave the Fermi level within 0.5 eV of the gap. At 300, 600 and 900 K it is still rising at one of those limits."]}, "run_times": {"this_property": ["Our DFT code, r²SCAN single point with band energies, 3 runs (12 atoms, 75 k-points): from 7 s (bands at 8 k-points) to 10 s (bands at 50 k-points) on 4 vCPUs (AMD EPYC), summing to 25 s.", "Our DFT code, r²SCAN single point with band energies (12 atoms, 75 k-points, bands at 220 k-points): 9 s on 16 vCPUs (AMD EPYC).", "Our DFT code, HSE06 single point with band energies, 2 runs (12 atoms, 32 k-points, light settings): 89 s (bands at 20 k-points) and 2.3 min (bands at 28 k-points) on 16 vCPUs (AMD EPYC).", "BoltzTraP2, band interpolation and Boltzmann transport (12 atoms, 11 bands, 254 irreducible k-points): 9 s on 4 vCPUs (AMD EPYC).", "BoltzTraP2, band interpolation and search for valleys (12 atoms, 11 bands, 254 irreducible k-points): 4 s on 4 vCPUs (AMD EPYC)."]}}